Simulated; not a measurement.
{"material": "Ta₂Si on diamond(001)", "family": "contacts to diamond", "design": {"semiconductor": "diamond", "face": "(001)", "contact": "Ta2Si", "termination": null}, "name": "Ta₂Si on diamond(001)", "semiconductor": "diamond", "semiconductor_face": "(001)", "contact": "Ta2Si", "contact_structure": "CuAl₂ type", "contact_space_group": "I4/mcm", "spin": "none, so any magnetic order is left out", "terminating_element": null, "segregated_element": null, "method": "Periodic cells of alternating semiconductor and contact, each with two interfaces and its own orientation of the contact, which takes the strain. The learned potential PET-MAD chose each cell's endings and arrangement. Our DFT code then relaxed all but the semiconductor's middle in r²SCAN (PAW, 480 eV). A barrier joins r²SCAN's Fermi level to the bulk's HSE06 band edges through the electrostatic potential in that middle, with spin–orbit coupling in the valence edge. It and the interface energy are means of the cell's two interfaces. The interface energy is against the bulk semiconductor and the strained contact, whose strain energy is the learned potential's, at the chemical potentials given, which are in the middle of any range that is left free, and against the pure element for any added atoms. That with no reservoir has each cell at the potentials that favour it least, of those that the two crystals allow. A relaxation has settled once its forces are under 0.12 eV/Å and the next step promises under 0.03 eV, or once they are under 0.35 eV/Å and two steps have gained under 0.03 eV.", "check_against_measurements": {"summary": "This method failed its comparison with measurements on such contacts. Against published hole barriers of 38 contacts on bare or terminated diamond, it was 0.62 eV off (root mean square), and 0.31 eV too high on average. The difference between two contacts or terminations was 0.66 eV off, which ties with the 0.67 eV of predicting none. Compounds and interface energies are unchecked. That comparison came before terminated faces were made to keep their order, and a rerun of most of those cases was no better. The calculated gap is 5.30 eV, against a measured 5.47 (as quoted by Baumann and Nemanich, Journal of Applied Physics 83, 2072, 1998). So these values are this method's, and aren't known to be a real contact's.", "properties": {}}, "notes": ["with one cell, the barrier is that of the arrangement found, and another search could give a different one", "every interface is clean and at 0 K; the search lets the outer 3 to 4 Å of each crystal mix, which for a reactive metal can take up most or all of the contact, as that may be only 11 Å thick", "the search is short and can miss the lowest arrangement, and the barriers have no image lowering or band bending", "the k-mesh is shifted to leave out the zone's centre, so states at a band's very edge aren't sampled; a negative barrier means that the Fermi level lies in the band, and its size is rough", "VASP supplied the band edges' small steps from the k-mesh to the true extrema, and the spin–orbit shift"], "electron_barrier_eV": 3.95, "hole_barrier_eV": 1.35, "hse06_band_gap_eV": 5.3, "interface_energy_J_per_m2": 4.01, "interface_energy_with_no_reservoir_J_per_m2": 4.01, "values_are": "means over the cells", "cells_without_a_result": 0, "barrier_standard_error_eV": 0.14, "barrier_standard_error_is": "from the 0.14 eV by which such a contact's cells usually scatter", "chemical_potentials_against_the_elements_eV": {"C": 0.0, "Ta": -0.46, "Si": -0.92}, "cells": [{"contact_face": "(310)", "contact_strains_percent": [3.3, -0.4], "area_angstrom2": 50.7, "formula": "C153Si14Ta28", "electron_barrier_eV": 3.95, "hole_barrier_eV": 1.35, "interface_energy_J_per_m2": 4.01, "rough_electron_barriers_at_the_semiconductors_upper_and_lower_faces_from_the_field_in_its_middle_eV": [3.82, 4.08], "k_mesh": [6, 4, 1], "largest_force_eV_per_angstrom": 0.307, "relaxation_settled": true, "thickest_mixed_layer_angstrom": 0.0, "contact_atoms": 42, "contact_atoms_over_3.6_angstrom_from_the_semiconductors": 28, "structure_from_the_learned_potential": {"lattice_angstrom": [[-5.035, 0.0, 0.0], [-2.518, -10.071, 0.0], [1.268, 3.676, 30.898]], "species": ["Ta", "Ta", "Si", "Si", "Ta", "Ta", "Ta", "Ta", "Si", "Si", "Ta", "Ta", "C", "C", "C", "C", "C", "C", "C", "C", "C", "C", "C", "C", "C", "C", "C", "C", "C", "C", "C", "C", "C", "C", "C", "C", "C", "C", "C", "C", "C", "C", "C", "C", "C", "C", "C", "C", "C", "C", "C", "C", "C", "C", "C", "C", "C", "C", "C", "C", "C", "C", "C", "C", "C", "C", "C", "C", "C", "C", "C", "C", "C", "C", "C", "C", "C", "C", "C", "C", "C", "C", "C", "C", "C", "C", "C", "C", "C", "C", "C", "C", "C", "C", "C", "C", "C", "C", "C", "C", "C", "C", "C", "C", "C", "C", "C", "C", "C", "C", "C", "C", "C", "C", "C", "C", "C", "C", "C", "C", "C", "C", "C", "C", "C", "C", "C", "C", "C", "C", "C", "C", "C", "C", "C", "C", "C", "C", "C", "C", "C", "C", "C", "C", "C", "C", "C", "C", "C", "C", "C", "C", "C", "C", "C", "C", "C", "C", "C", "C", "C", "C", "C", "C", "C", "Ta", "Ta", "Si", "Si", "Ta", "Ta", "Ta", "Ta", "Si", "Si", "Ta", "Ta", "Ta", "Ta", "Si", "Si", "Ta", "Ta", "Ta", "Ta", "Si", "Si", "Ta", "Ta", "Ta", "Ta", "Si", "Si", "Ta", "Ta"], "cartesian_positions_angstrom": [[-3.778, -3.054, -11.152], [-3.78, -6.52, -11.07], [-5.035, -8.816, -10.765], [-2.529, -8.815, -10.763], [-1.263, -1.112, -10.601], [-1.261, -4.377, -10.341], [-6.296, -7.149, -9.108], [-3.781, -0.238, -9.089], [-2.544, -2.554, -8.868], [-5.015, -2.556, -8.871], [-3.776, -5.051, -8.796], [-3.777, -8.75, -8.396], [-6.296, -5.18, -8.119], [-4.967, 0.0, -7.147], [-2.59, 0.001, -7.148], [-5.19, -7.523, -7.136], [-2.371, -7.521, -7.136], [-5.111, -5.03, -7.087], [-2.444, -5.034, -7.088], [-5.465, -2.536, -7.037], [-2.089, -2.53, -7.025], [-5.056, -8.805, -6.282], [-2.505, -8.805, -6.281], [-2.469, -1.239, -6.261], [-5.088, -1.247, -6.268], [-2.495, -6.295, -6.244], [-5.055, -6.294, -6.248], [-5.104, -3.783, -6.217], [-2.453, -3.786, -6.218], [-3.778, -3.763, -5.38], [-3.78, -1.284, -5.387], [-3.777, -6.299, -5.362], [-3.78, -8.795, -5.349], [-6.299, -8.822, -5.334], [-1.258, -1.201, -5.31], [-6.292, -6.308, -5.312], [-1.261, -3.807, -5.256], [-3.776, -7.546, -4.46], [-3.776, -5.035, -4.474], [-3.776, -0.012, -4.466], [-3.776, -2.516, -4.476], [-6.295, -7.565, -4.444], [-3.778, -10.05, -4.445], [-1.257, -2.501, -4.433], [-6.293, -5.06, -4.416], [-5.036, -10.071, -3.561], [-5.036, -7.553, -3.561], [-5.036, -5.036, -3.561], [-2.518, -10.071, -3.561], [-2.518, -7.553, -3.561], [-2.518, -5.036, -3.561], [-2.518, -2.518, -3.561], [-5.036, -2.518, -3.561], [-5.036, -8.812, -2.67], [-5.036, -6.294, -2.67], [-5.036, -3.777, -2.67], [-2.518, -8.812, -2.67], [-2.518, -6.294, -2.67], [-2.518, -3.777, -2.67], [-2.518, -1.259, -2.67], [-5.036, -1.259, -2.67], [-1.259, -1.259, -1.78], [-3.777, -8.812, -1.78], [-3.777, -6.294, -1.78], [-3.777, -1.259, -1.78], [-6.294, -8.812, -1.78], [-6.294, -6.294, -1.78], [-1.259, -3.777, -1.78], [-3.777, -3.777, -1.78], [-3.777, -10.071, -0.89], [-3.777, -7.553, -0.89], [-3.777, -5.036, -0.89], [-3.777, 0.0, -0.89], [-6.294, -7.553, -0.89], [-6.294, -5.036, -0.89], [-1.259, -2.518, -0.89], [-3.777, -2.518, -0.89], [-5.036, -2.518, 0.0], [-2.518, -10.071, 0.0], [-2.518, -7.553, 0.0], [-2.518, -2.518, 0.0], [-5.036, -10.071, 0.0], [-5.036, -7.553, 0.0], [-5.036, -5.036, 0.0], [-2.518, -5.036, 0.0], [-5.036, -1.259, 0.89], [-2.518, -8.812, 0.89], [-2.518, -6.294, 0.89], [-2.518, -1.259, 0.89], [-5.036, -8.812, 0.89], [-5.036, -6.294, 0.89], [-5.036, -3.777, 0.89], [-2.518, -3.777, 0.89], [-3.777, -3.777, 1.78], [-3.777, -1.259, 1.78], [-6.294, -8.812, 1.78], [-1.259, -3.777, 1.78], [-1.259, -1.259, 1.78], [-3.777, -8.812, 1.78], [-3.777, -6.294, 1.78], [-6.294, -6.294, 1.78], [-3.777, -2.518, 2.67], [-6.294, -10.071, 2.67], [-6.294, -7.553, 2.67], [-1.259, -2.518, 2.67], [-3.777, -10.071, 2.67], [-3.777, -7.553, 2.67], [-3.777, -5.036, 2.67], [-1.259, -5.036, 2.67], [-2.518, -5.036, 3.561], [-2.518, -2.518, 3.561], [-5.036, -10.071, 3.561], [-5.036, -5.036, 3.561], [-5.036, -2.518, 3.561], [-2.518, -10.071, 3.561], [-2.518, -7.553, 3.561], [-5.036, -7.553, 3.561], [-5.036, -6.282, 4.432], [-2.515, -6.282, 4.424], [-2.515, -8.832, 4.433], [-5.035, -8.827, 4.432], [-2.518, -3.768, 4.467], [-2.517, -1.258, 4.472], [-5.037, -1.263, 4.475], [-5.042, -3.771, 4.467], [-3.769, -6.276, 5.297], [-6.3, -6.269, 5.304], [-6.294, -8.829, 5.308], [-3.772, -8.828, 5.31], [-3.777, -3.77, 5.366], [-3.774, -1.269, 5.379], [-1.266, -3.77, 5.37], [-1.262, -1.272, 5.383], [-6.289, -7.552, 6.119], [-3.766, -7.549, 6.125], [-3.774, -5.045, 6.237], [-6.303, -5.039, 6.246], [-6.295, -10.065, 6.258], [-3.778, -10.066, 6.259], [-3.775, -2.518, 6.303], [-1.269, -2.52, 6.308], [-5.028, -7.558, 6.944], [-2.509, -7.54, 6.981], [-5.036, -5.087, 7.111], [-2.524, -5.071, 7.155], [-7.554, -10.025, 7.151], [-5.039, -2.528, 7.178], [-5.035, -10.019, 7.176], [-2.523, -2.51, 7.233], [-5.029, -6.393, 7.893], [-5.032, -8.688, 7.958], [-2.515, -6.392, 7.977], [-2.514, -8.689, 7.98], [-5.034, -3.857, 8.064], [-5.034, -1.209, 8.126], [-2.519, -3.814, 8.124], [-2.514, -1.187, 8.153], [-6.252, -6.714, 8.755], [-3.81, -6.718, 8.756], [-6.261, -8.308, 8.79], [-3.802, -8.31, 8.792], [-3.78, -3.94, 8.941], [-1.256, -3.932, 8.942], [-3.796, -1.139, 9.023], [-1.235, -1.141, 9.027], [-5.03, -2.648, 10.18], [-2.513, -9.585, 10.172], [-3.752, -5.268, 10.309], [-6.315, -5.264, 10.31], [-5.033, -7.575, 10.682], [-2.514, -0.944, 10.844], [-2.513, -3.464, 12.077], [-2.512, -6.794, 12.162], [-3.778, -9.204, 12.403], [-6.29, -9.205, 12.404], [-5.032, -4.886, 12.6], [-5.034, -1.465, 12.724], [-5.031, -7.463, 13.918], [-2.514, -0.811, 14.06], [-3.785, -3.181, 14.322], [-1.247, -3.182, 14.323], [-2.514, -5.516, 14.584], [-2.514, -8.909, 14.691], [-5.03, -1.438, 15.904], [-5.03, -4.832, 15.977], [-6.287, -7.175, 16.242], [-3.779, -7.176, 16.243], [-5.032, -9.539, 16.533], [-2.513, -2.865, 16.628], [-2.511, -5.44, 17.828], [-2.512, -8.85, 17.898], [-1.249, -1.133, 18.212], [-3.78, -1.134, 18.212], [-5.032, -3.494, 18.458], [-5.031, -6.862, 18.551]]}, "structure_relaxed_in_r2scan": {"lattice_angstrom": [[-5.035, 0.0, 0.0], [-2.518, -10.071, 0.0], [1.259, 3.666, 30.913]], "species": ["Ta", "Ta", "Si", "Si", "Ta", "Ta", "Ta", "Ta", "Si", "Si", "Ta", "Ta", "C", "C", "C", "C", "C", "C", "C", "C", "C", "C", "C", "C", "C", "C", "C", "C", "C", "C", "C", "C", "C", "C", "C", "C", "C", "C", "C", "C", "C", "C", "C", "C", "C", "C", "C", "C", "C", "C", "C", "C", "C", "C", "C", "C", "C", "C", "C", "C", "C", "C", "C", "C", "C", "C", "C", "C", "C", "C", "C", "C", "C", "C", "C", "C", "C", "C", "C", "C", "C", "C", "C", "C", "C", "C", "C", "C", "C", "C", "C", "C", "C", "C", "C", "C", "C", "C", "C", "C", "C", "C", "C", "C", "C", "C", "C", "C", "C", "C", "C", "C", "C", "C", "C", "C", "C", "C", "C", "C", "C", "C", "C", "C", "C", "C", "C", "C", "C", "C", "C", "C", "C", "C", "C", "C", "C", "C", "C", "C", "C", "C", "C", "C", "C", "C", "C", "C", "C", "C", "C", "C", "C", "C", "C", "C", "C", "C", "C", "C", "C", "C", "C", "C", "C", "Ta", "Ta", "Si", "Si", "Ta", "Ta", "Ta", "Ta", "Si", "Si", "Ta", "Ta", "Ta", "Ta", "Si", "Si", "Ta", "Ta", "Ta", "Ta", "Si", "Si", "Ta", "Ta", "Ta", "Ta", "Si", "Si", "Ta", "Ta"], "cartesian_positions_angstrom": [[-3.782, -3.029, -11.216], [-3.779, -6.56, -11.067], [-5.037, -8.826, -10.808], [-2.523, -8.826, -10.809], [-1.262, -1.125, -10.593], [-1.262, -4.31, -10.379], [-6.297, -7.09, -9.222], [-3.782, -0.229, -9.131], [-2.576, -2.53, -8.854], [-4.982, -2.532, -8.853], [-3.768, -5.0, -8.823], [-3.781, -8.744, -8.454], [-6.304, -5.183, -8.185], [-4.992, 0.005, -7.152], [-2.566, 0.01, -7.152], [-5.41, -7.54, -7.105], [-2.146, -7.544, -7.104], [-5.125, -5.045, -7.095], [-2.433, -5.046, -7.09], [-5.48, -2.531, -7.032], [-2.085, -2.534, -7.029], [-5.093, -8.817, -6.262], [-2.463, -8.821, -6.262], [-2.469, -1.243, -6.277], [-5.087, -1.246, -6.275], [-2.468, -6.299, -6.248], [-5.091, -6.297, -6.249], [-5.106, -3.788, -6.234], [-2.457, -3.791, -6.229], [-3.782, -3.762, -5.387], [-3.777, -1.286, -5.399], [-3.779, -6.312, -5.385], [-3.778, -8.79, -5.371], [-6.296, -8.848, -5.299], [-1.261, -1.21, -5.317], [-6.297, -6.284, -5.287], [-1.262, -3.811, -5.269], [-3.777, -7.55, -4.472], [-3.777, -5.036, -4.486], [-3.777, -0.025, -4.458], [-3.777, -2.518, -4.478], [-6.294, -7.564, -4.436], [-3.776, -10.054, -4.45], [-1.258, -2.512, -4.433], [-6.294, -5.046, -4.41], [-5.036, -10.071, -3.561], [-5.036, -7.553, -3.561], [-5.036, -5.036, -3.561], [-2.518, -10.071, -3.561], [-2.518, -7.553, -3.561], [-2.518, -5.036, -3.561], [-2.518, -2.518, -3.561], [-5.036, -2.518, -3.561], [-5.036, -8.812, -2.67], [-5.036, -6.294, -2.67], [-5.036, -3.777, -2.67], [-2.518, -8.812, -2.67], [-2.518, -6.294, -2.67], [-2.518, -3.777, -2.67], [-2.518, -1.259, -2.67], [-5.036, -1.259, -2.67], [-1.259, -1.259, -1.78], [-3.777, -8.812, -1.78], [-3.777, -6.294, -1.78], [-3.777, -1.259, -1.78], [-6.294, -8.812, -1.78], [-6.294, -6.294, -1.78], [-1.259, -3.777, -1.78], [-3.777, -3.777, -1.78], [-3.777, -10.071, -0.89], [-3.777, -7.553, -0.89], [-3.777, -5.036, -0.89], [-3.777, 0.0, -0.89], [-6.294, -7.553, -0.89], [-6.294, -5.036, -0.89], [-1.259, -2.518, -0.89], [-3.777, -2.518, -0.89], [-5.036, -2.518, 0.0], [-2.518, -10.071, 0.0], [-2.518, -7.553, 0.0], [-2.518, -2.518, 0.0], [-5.036, -10.071, 0.0], [-5.036, -7.553, 0.0], [-5.036, -5.036, 0.0], [-2.518, -5.036, 0.0], [-5.036, -1.259, 0.89], [-2.518, -8.812, 0.89], [-2.518, -6.294, 0.89], [-2.518, -1.259, 0.89], [-5.036, -8.812, 0.89], [-5.036, -6.294, 0.89], [-5.036, -3.777, 0.89], [-2.518, -3.777, 0.89], [-3.777, -3.777, 1.78], [-3.777, -1.259, 1.78], [-6.294, -8.812, 1.78], [-1.259, -3.777, 1.78], [-1.259, -1.259, 1.78], [-3.777, -8.812, 1.78], [-3.777, -6.294, 1.78], [-6.294, -6.294, 1.78], [-3.777, -2.518, 2.67], [-6.294, -10.071, 2.67], [-6.294, -7.553, 2.67], [-1.259, -2.518, 2.67], [-3.777, -10.071, 2.67], [-3.777, -7.553, 2.67], [-3.777, -5.036, 2.67], [-1.259, -5.036, 2.67], [-2.518, -5.036, 3.561], [-2.518, -2.518, 3.561], [-5.036, -10.071, 3.561], [-5.036, -5.036, 3.561], [-5.036, -2.518, 3.561], [-2.518, -10.071, 3.561], [-2.518, -7.553, 3.561], [-5.036, -7.553, 3.561], [-5.036, -6.284, 4.43], [-2.521, -6.285, 4.427], [-2.521, -8.829, 4.433], [-5.035, -8.826, 4.433], [-2.517, -3.772, 4.467], [-2.519, -1.258, 4.474], [-5.035, -1.259, 4.475], [-5.034, -3.772, 4.471], [-3.774, -6.288, 5.302], [-6.301, -6.289, 5.299], [-6.296, -8.825, 5.306], [-3.778, -8.828, 5.311], [-3.77, -3.77, 5.371], [-3.775, -1.248, 5.382], [-1.264, -3.766, 5.37], [-1.261, -1.247, 5.38], [-6.302, -7.558, 6.135], [-3.778, -7.558, 6.137], [-3.771, -5.052, 6.234], [-6.298, -5.05, 6.23], [-6.295, -10.047, 6.273], [-3.784, -10.05, 6.276], [-3.775, -2.507, 6.293], [-1.263, -2.504, 6.293], [-5.041, -7.554, 6.963], [-2.522, -7.538, 6.989], [-5.036, -5.09, 7.105], [-2.515, -5.062, 7.147], [-7.556, -10.03, 7.159], [-5.036, -2.533, 7.175], [-5.04, -10.022, 7.203], [-2.519, -2.509, 7.22], [-5.038, -6.388, 7.905], [-5.038, -8.686, 7.978], [-2.52, -6.374, 7.971], [-2.52, -8.688, 7.974], [-5.035, -3.86, 8.036], [-5.038, -1.228, 8.105], [-2.518, -3.804, 8.107], [-2.52, -1.208, 8.156], [-6.264, -6.706, 8.756], [-3.812, -6.707, 8.756], [-6.276, -8.31, 8.808], [-3.8, -8.312, 8.807], [-3.782, -3.921, 8.918], [-1.254, -3.92, 8.917], [-3.812, -1.148, 9.025], [-1.227, -1.149, 9.025], [-5.036, -2.755, 10.24], [-2.518, -9.63, 10.17], [-3.734, -5.281, 10.297], [-6.336, -5.282, 10.296], [-5.03, -7.592, 10.717], [-2.517, -0.978, 10.818], [-2.516, -3.497, 12.121], [-2.519, -6.838, 12.171], [-3.787, -9.227, 12.404], [-6.286, -9.228, 12.403], [-5.033, -4.888, 12.561], [-5.038, -1.458, 12.739], [-5.038, -7.488, 13.941], [-2.518, -0.858, 14.062], [-3.793, -3.198, 14.332], [-1.244, -3.197, 14.332], [-2.518, -5.508, 14.608], [-2.517, -8.921, 14.691], [-5.037, -1.46, 15.918], [-5.038, -4.876, 15.97], [-6.295, -7.192, 16.234], [-3.779, -7.192, 16.232], [-5.036, -9.543, 16.547], [-2.52, -2.825, 16.615], [-2.518, -5.466, 17.801], [-2.52, -8.86, 17.858], [-1.255, -1.135, 18.224], [-3.786, -1.135, 18.225], [-5.039, -3.474, 18.441], [-5.037, -6.854, 18.517]]}}], "run_times": ["structure search with the learned potential PET-MAD, 2 runs (195 to 224 atoms): 1,489 to 1,717 s each on 16 vCPUs (AMD EPYC).", "r²SCAN relaxation in our DFT code (195 atoms): 481 s on 16 vCPUs (AMD EPYC).", "r²SCAN single point in our DFT code (195 atoms): 466 s on 16 vCPUs (AMD EPYC)."]}